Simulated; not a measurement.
{"series": "Core levels of the products of the adsorption of EtI on the metals, nitrides and oxides that meet in selective deposition", "what_changes": "the surface", "about": "These values are gathered from the members' own records, and the series may have further members that aren't given here. A pair of members is compared in the methods that have both. The methods disagree on it if two put it in opposite orders, each by more than any stated margin, and it's otherwise too close to tell if one is within that margin. Signs are counted likewise. A percentage is null where the mean size is within the margin. Agreement between methods doesn't show that they're right.", "quantities": [{"quantity": "I 3d5/2 binding energy from the Fermi level, in eV", "methods_and_checks": ["Plane-wave PAW DFT in VASP 6.6.1, as the difference of total energies with and without a core hole, corrected on a surface for the hole's periodic images. Each functional takes the same structure, which r²SCAN+rVV10 in our DFT code relaxed, mostly from a learned potential's proposal. Each element's binding energies are tied to one measured line, so the functionals' agreement on their size shows little, and it's their changes between members that test them. The runs have a frozen core, and on our test molecules r²SCAN's 2p shifts of Al, Si, P and S were on average 6 to 7% larger than all-electron PySCF's, by up to 0.6 eV, and some metals' were off by as large a share or more. A small shift whose initial- and final-state parts nearly cancel can be off by a larger one. A member with unlike atoms of an element gives the sort that its note names. Unless the quantity names an element, that atom can be of another element from one member to the next, as the one that binds comes first. Outside metals each face has its own zero, its vacuum level, so a change of binding energy between faces includes that of their potentials, and spectra wouldn't show it as it stands. Members can differ in their site and coverage, and their own records have the known errors."], "members": [{"member": "bare Co(0001)", "note": "3d5/2 of I, bonded to 3 Co of the surface; its sort is unchecked against measurements", "r²SCAN": 619.66, "RPBE": 619.71, "PBEsol": 619.69}, {"member": "bare Ru(0001)", "note": "3d5/2 of I, bonded to 3 Ru of the surface; its sort is unchecked against measurements", "r²SCAN": 619.97, "RPBE": 620.03, "PBEsol": 620.03}, {"member": "bare Mo(110)", "note": "3d5/2 of I, bonded to 3 Mo of the surface; its sort is unchecked against measurements", "r²SCAN": 620.16, "RPBE": 620.2, "PBEsol": 620.19}, {"member": "bare W(110)", "note": "3d5/2 of I, bonded to 3 W of the surface; its own record has a doubt; its sort is unchecked against measurements", "r²SCAN": 620.22, "RPBE": 620.27, "PBEsol": 620.26}], "agreement": {"margin": 0.1, "all methods": {"on_each_member's_sign": {"agree": 4, "disagree": 0}, "on_each_pair's_order": {"agree": 5, "disagree": 0, "too_close_to_tell": 1}}, "RPBE against r²SCAN": {"on_each_member's_sign": {"agree": 4, "disagree": 0}, "on_each_pair's_order": {"agree": 5, "disagree": 0, "too_close_to_tell": 1}, "mean_difference": 0.05, "mean_absolute_difference_as_percent_of_the_mean_size": 0.0, "mean_absolute_difference_in_changes_between_members_as_percent_of_their_mean_size": 3.2}, "PBEsol against r²SCAN": {"on_each_member's_sign": {"agree": 4, "disagree": 0}, "on_each_pair's_order": {"agree": 5, "disagree": 0, "too_close_to_tell": 1}, "mean_difference": 0.04, "mean_absolute_difference_as_percent_of_the_mean_size": 0.0, "mean_absolute_difference_in_changes_between_members_as_percent_of_their_mean_size": 5.3}}}, {"quantity": "shift from free EtI's I bonded to C, in eV", "methods_and_checks": ["Plane-wave PAW DFT in VASP 6.6.1, as the difference of total energies with and without a core hole, corrected on a surface for the hole's periodic images. Each functional takes the same structure, which r²SCAN+rVV10 in our DFT code relaxed, mostly from a learned potential's proposal. Each element's binding energies are tied to one measured line, so the functionals' agreement on their size shows little, and it's their changes between members that test them. The runs have a frozen core, and on our test molecules r²SCAN's 2p shifts of Al, Si, P and S were on average 6 to 7% larger than all-electron PySCF's, by up to 0.6 eV, and some metals' were off by as large a share or more. A small shift whose initial- and final-state parts nearly cancel can be off by a larger one. A member with unlike atoms of an element gives the sort that its note names. Unless the quantity names an element, that atom can be of another element from one member to the next, as the one that binds comes first. Outside metals each face has its own zero, its vacuum level, so a change of binding energy between faces includes that of their potentials, and spectra wouldn't show it as it stands. Members can differ in their site and coverage, and their own records have the known errors."], "members": [{"member": "bare Co(0001)", "note": "3d5/2 of I, bonded to 3 Co of the surface; counted from free EtI's I bonded to C; its sort is unchecked against measurements", "r²SCAN": -1.66, "RPBE": -1.85, "PBEsol": -1.61}, {"member": "bare Ru(0001)", "note": "3d5/2 of I, bonded to 3 Ru of the surface; counted from free EtI's I bonded to C; its sort is unchecked against measurements", "r²SCAN": -1.31, "RPBE": -1.45, "PBEsol": -1.19}, {"member": "bare Mo(110)", "note": "3d5/2 of I, bonded to 3 Mo of the surface; counted from free EtI's I bonded to C; its sort is unchecked against measurements", "r²SCAN": -1.54, "RPBE": -1.7, "PBEsol": -1.46}, {"member": "bare W(110)", "note": "3d5/2 of I, bonded to 3 W of the surface; counted from free EtI's I bonded to C; its own record has a doubt; its sort is unchecked against measurements", "r²SCAN": -1.2, "RPBE": -1.39, "PBEsol": -1.22}], "agreement": {"margin": 0.1, "all methods": {"on_each_member's_sign": {"agree": 4, "disagree": 0}, "on_each_pair's_order": {"agree": 5, "disagree": 0, "too_close_to_tell": 1}}, "RPBE against r²SCAN": {"on_each_member's_sign": {"agree": 4, "disagree": 0}, "on_each_pair's_order": {"agree": 5, "disagree": 0, "too_close_to_tell": 1}, "mean_difference": -0.17, "mean_absolute_difference_as_percent_of_the_mean_size": 11.9, "mean_absolute_difference_in_changes_between_members_as_percent_of_their_mean_size": 11.2}, "PBEsol against r²SCAN": {"on_each_member's_sign": {"agree": 4, "disagree": 0}, "on_each_pair's_order": {"agree": 5, "disagree": 0, "too_close_to_tell": 1}, "mean_difference": 0.0575, "mean_absolute_difference_as_percent_of_the_mean_size": 4.7, "mean_absolute_difference_in_changes_between_members_as_percent_of_their_mean_size": 28.0}}}, {"quantity": "C 1s binding energy from the Fermi level, in eV", "methods_and_checks": ["Plane-wave PAW DFT in VASP 6.6.1, as the difference of total energies with and without a core hole, corrected on a surface for the hole's periodic images. Each functional takes the same structure, which r²SCAN+rVV10 in our DFT code relaxed, mostly from a learned potential's proposal. Each element's binding energies are tied to one measured line, so the functionals' agreement on their size shows little, and it's their changes between members that test them. The runs have a frozen core, and on our test molecules r²SCAN's 2p shifts of Al, Si, P and S were on average 6 to 7% larger than all-electron PySCF's, by up to 0.6 eV, and some metals' were off by as large a share or more. A small shift whose initial- and final-state parts nearly cancel can be off by a larger one. A member with unlike atoms of an element gives the sort that its note names. Unless the quantity names an element, that atom can be of another element from one member to the next, as the one that binds comes first. Outside metals each face has its own zero, its vacuum level, so a change of binding energy between faces includes that of their potentials, and spectra wouldn't show it as it stands. Members can differ in their site and coverage, and their own records have the known errors."], "members": [{"member": "bare Co(0001)", "note": "1s of C in C2H5, bonded to 2 H and C, and to 3 Co of the surface; its sort is unchecked against measurements", "r²SCAN": 284.1, "RPBE": 284.24, "PBEsol": 284.31}, {"member": "bare Ru(0001)", "note": "1s of C in C2H5, bonded to 2 H and C, and to 2 Ru of the surface; its sort is unchecked against measurements", "r²SCAN": 283.95, "RPBE": 284.02, "PBEsol": 284.1}, {"member": "bare Mo(110)", "note": "1s of C in C2H5, bonded to 2 H and C, and to 3 Mo of the surface; its sort is unchecked against measurements", "r²SCAN": 284.67, "RPBE": 284.72, "PBEsol": 284.81}, {"member": "bare W(110)", "note": "1s of C in C2H5, bonded to 2 H and C, and to 3 W of the surface; its own record has a doubt; its sort is unchecked against measurements", "r²SCAN": 284.96, "RPBE": 284.99, "PBEsol": 285.06}], "agreement": {"margin": 0.1, "all methods": {"on_each_member's_sign": {"agree": 4, "disagree": 0}, "on_each_pair's_order": {"agree": 6, "disagree": 0}}, "RPBE against r²SCAN": {"on_each_member's_sign": {"agree": 4, "disagree": 0}, "on_each_pair's_order": {"agree": 6, "disagree": 0}, "mean_difference": 0.0725, "mean_absolute_difference_as_percent_of_the_mean_size": 0.0, "mean_absolute_difference_in_changes_between_members_as_percent_of_their_mean_size": 9.7}, "PBEsol against r²SCAN": {"on_each_member's_sign": {"agree": 4, "disagree": 0}, "on_each_pair's_order": {"agree": 6, "disagree": 0}, "mean_difference": 0.15, "mean_absolute_difference_as_percent_of_the_mean_size": 0.1, "mean_absolute_difference_in_changes_between_members_as_percent_of_their_mean_size": 9.4}}}, {"quantity": "shift from free EtI's C bonded to 2 H, C and I, in eV", "methods_and_checks": ["Plane-wave PAW DFT in VASP 6.6.1, as the difference of total energies with and without a core hole, corrected on a surface for the hole's periodic images. Each functional takes the same structure, which r²SCAN+rVV10 in our DFT code relaxed, mostly from a learned potential's proposal. Each element's binding energies are tied to one measured line, so the functionals' agreement on their size shows little, and it's their changes between members that test them. The runs have a frozen core, and on our test molecules r²SCAN's 2p shifts of Al, Si, P and S were on average 6 to 7% larger than all-electron PySCF's, by up to 0.6 eV, and some metals' were off by as large a share or more. A small shift whose initial- and final-state parts nearly cancel can be off by a larger one. A member with unlike atoms of an element gives the sort that its note names. Unless the quantity names an element, that atom can be of another element from one member to the next, as the one that binds comes first. Outside metals each face has its own zero, its vacuum level, so a change of binding energy between faces includes that of their potentials, and spectra wouldn't show it as it stands. Members can differ in their site and coverage, and their own records have the known errors."], "members": [{"member": "bare Co(0001)", "note": "1s of C in C2H5, bonded to 2 H and C, and to 3 Co of the surface; counted from free EtI's C bonded to 2 H, C and I; its sort is unchecked against measurements", "r²SCAN": -2.52, "RPBE": -2.49, "PBEsol": -2.25}, {"member": "bare Ru(0001)", "note": "1s of C in C2H5, bonded to 2 H and C, and to 2 Ru of the surface; counted from free EtI's C bonded to 2 H, C and I; its sort is unchecked against measurements", "r²SCAN": -2.64, "RPBE": -2.62, "PBEsol": -2.38}, {"member": "bare Mo(110)", "note": "1s of C in C2H5, bonded to 2 H and C, and to 3 Mo of the surface; counted from free EtI's C bonded to 2 H, C and I; its sort is unchecked against measurements", "r²SCAN": -2.34, "RPBE": -2.35, "PBEsol": -2.12}, {"member": "bare W(110)", "note": "1s of C in C2H5, bonded to 2 H and C, and to 3 W of the surface; counted from free EtI's C bonded to 2 H, C and I; its own record has a doubt; its sort is unchecked against measurements", "r²SCAN": -1.76, "RPBE": -1.84, "PBEsol": -1.68}], "agreement": {"margin": 0.1, "all methods": {"on_each_member's_sign": {"agree": 4, "disagree": 0}, "on_each_pair's_order": {"agree": 6, "disagree": 0}}, "RPBE against r²SCAN": {"on_each_member's_sign": {"agree": 4, "disagree": 0}, "on_each_pair's_order": {"agree": 6, "disagree": 0}, "mean_difference": -0.01, "mean_absolute_difference_as_percent_of_the_mean_size": 1.5, "mean_absolute_difference_in_changes_between_members_as_percent_of_their_mean_size": 12.8}, "PBEsol against r²SCAN": {"on_each_member's_sign": {"agree": 4, "disagree": 0}, "on_each_pair's_order": {"agree": 6, "disagree": 0}, "mean_difference": 0.208, "mean_absolute_difference_as_percent_of_the_mean_size": 9.0, "mean_absolute_difference_in_changes_between_members_as_percent_of_their_mean_size": 21.6}}}, {"quantity": "shift from free EtI's C bonded to 3 H and C, in eV", "methods_and_checks": ["Plane-wave PAW DFT in VASP 6.6.1, as the difference of total energies with and without a core hole, corrected on a surface for the hole's periodic images. Each functional takes the same structure, which r²SCAN+rVV10 in our DFT code relaxed, mostly from a learned potential's proposal. Each element's binding energies are tied to one measured line, so the functionals' agreement on their size shows little, and it's their changes between members that test them. The runs have a frozen core, and on our test molecules r²SCAN's 2p shifts of Al, Si, P and S were on average 6 to 7% larger than all-electron PySCF's, by up to 0.6 eV, and some metals' were off by as large a share or more. A small shift whose initial- and final-state parts nearly cancel can be off by a larger one. A member with unlike atoms of an element gives the sort that its note names. Unless the quantity names an element, that atom can be of another element from one member to the next, as the one that binds comes first. Outside metals each face has its own zero, its vacuum level, so a change of binding energy between faces includes that of their potentials, and spectra wouldn't show it as it stands. Members can differ in their site and coverage, and their own records have the known errors."], "members": [{"member": "bare Co(0001)", "note": "1s of C in C2H5, bonded to 3 H and C, and to Co of the surface; counted from free EtI's C bonded to 3 H and C; its sort is unchecked against measurements", "r²SCAN": -1.36, "RPBE": -1.53, "PBEsol": -1.32}, {"member": "bare Ru(0001)", "note": "1s of C in C2H5, bonded to 3 H and C; counted from free EtI's C bonded to 3 H and C; its sort is unchecked against measurements", "r²SCAN": -1.68, "RPBE": -1.79, "PBEsol": -1.58}, {"member": "bare Mo(110)", "note": "1s of C in C2H5, bonded to 3 H and C, and to Mo of the surface; counted from free EtI's C bonded to 3 H and C; its sort is unchecked against measurements", "r²SCAN": -1.25, "RPBE": -1.38, "PBEsol": -1.17}, {"member": "bare W(110)", "note": "1s of C in C2H5, bonded to 3 H and C, and to W of the surface; counted from free EtI's C bonded to 3 H and C; its own record has a doubt; its sort is unchecked against measurements", "r²SCAN": -0.98, "RPBE": -1.14, "PBEsol": -0.99}], "agreement": {"margin": 0.1, "all methods": {"on_each_member's_sign": {"agree": 4, "disagree": 0}, "on_each_pair's_order": {"agree": 6, "disagree": 0}}, "RPBE against r²SCAN": {"on_each_member's_sign": {"agree": 4, "disagree": 0}, "on_each_pair's_order": {"agree": 6, "disagree": 0}, "mean_difference": -0.142, "mean_absolute_difference_as_percent_of_the_mean_size": 10.8, "mean_absolute_difference_in_changes_between_members_as_percent_of_their_mean_size": 9.5}, "PBEsol against r²SCAN": {"on_each_member's_sign": {"agree": 4, "disagree": 0}, "on_each_pair's_order": {"agree": 6, "disagree": 0}, "mean_difference": 0.0525, "mean_absolute_difference_as_percent_of_the_mean_size": 4.4, "mean_absolute_difference_in_changes_between_members_as_percent_of_their_mean_size": 16.7}}}, {"quantity": "shift from the substrate's own line, of a surface atom that the species has changed, in eV", "methods_and_checks": ["Plane-wave PAW DFT in VASP 6.6.1, as the difference of total energies with and without a core hole, corrected on a surface for the hole's periodic images. Each functional takes the same structure, which r²SCAN+rVV10 in our DFT code relaxed, mostly from a learned potential's proposal. Each element's binding energies are tied to one measured line, so the functionals' agreement on their size shows little, and it's their changes between members that test them. The runs have a frozen core, and on our test molecules r²SCAN's 2p shifts of Al, Si, P and S were on average 6 to 7% larger than all-electron PySCF's, by up to 0.6 eV, and some metals' were off by as large a share or more. A small shift whose initial- and final-state parts nearly cancel can be off by a larger one. A member with unlike atoms of an element gives the sort that its note names. Unless the quantity names an element, that atom can be of another element from one member to the next, as the one that binds comes first. Outside metals each face has its own zero, its vacuum level, so a change of binding energy between faces includes that of their potentials, and spectra wouldn't show it as it stands. Members can differ in their site and coverage, and their own records have the known errors."], "members": [{"member": "bare Co(0001)", "note": "2p3/2 of surface Co bonded to 9 Co, and to 2 C of the species; its own record has a doubt; its sort is unchecked against measurements", "r²SCAN": -0.05, "RPBE": -0.12, "PBEsol": -0.12}, {"member": "bare Ru(0001)", "note": "3d5/2 of surface Ru bonded to 9 Ru, and to C of the species; its sort is unchecked against measurements", "r²SCAN": -0.32, "RPBE": -0.31, "PBEsol": -0.29}, {"member": "bare Mo(110)", "note": "3d5/2 of surface Mo bonded to H and 10 Mo, and to C of the species; its sort is unchecked against measurements", "r²SCAN": -0.2, "RPBE": -0.21, "PBEsol": -0.2}, {"member": "bare W(110)", "note": "4f7/2 of surface W bonded to H and 10 W, and to C of the species; its own record has a doubt; its sort is unchecked against measurements", "r²SCAN": -0.17, "RPBE": -0.17, "PBEsol": -0.17}], "agreement": {"margin": 0.1, "all methods": {"on_each_member's_sign": {"agree": 3, "disagree": 0, "too_close_to_tell": 1}, "on_each_pair's_order": {"agree": 2, "disagree": 0, "too_close_to_tell": 4}}, "RPBE against r²SCAN": {"on_each_member's_sign": {"agree": 3, "disagree": 0, "too_close_to_tell": 1}, "on_each_pair's_order": {"agree": 2, "disagree": 0, "too_close_to_tell": 4}, "mean_difference": -0.0175, "mean_absolute_difference_as_percent_of_the_mean_size": 12.2, "mean_absolute_difference_in_changes_between_members_as_percent_of_their_mean_size": 29.8}, "PBEsol against r²SCAN": {"on_each_member's_sign": {"agree": 3, "disagree": 0, "too_close_to_tell": 1}, "on_each_pair's_order": {"agree": 2, "disagree": 0, "too_close_to_tell": 4}, "mean_difference": -0.01, "mean_absolute_difference_as_percent_of_the_mean_size": 13.5, "mean_absolute_difference_in_changes_between_members_as_percent_of_their_mean_size": 35.7}}}]}